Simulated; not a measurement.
{"formula": "Hf4BCS2", "space_group": "P2/m", "property": "electric field gradients and quadrupole couplings", "method": {"name": "r²SCAN", "program": "dft", "known_error": "In our tests on 74 crystals, 83 quadrupole couplings of various elements lay typically 10% from the measured ones, and within 25% four times in five, though small ones can be far off."}, "notes": ["The gradients are for atoms at rest. Vzz is the tensor's principal value of largest size. A coupling is the size of eQVzz/h, for the isotope's tabulated quadrupole moment Q (Stone, IAEA, INDC(NDS)-0833, 2021). A site's number counts its element's sites in the structure's order.", "Spin–orbit coupling is left out, which can move the gradients at and beside Hf. In our tests it moved some heavy elements' by next to nothing, and Bi's in Bi₂Se₃ by over half."], "caution": "Some of these results are doubtful; see the notes after them.", "values": {"sites": {"Hf1": {"Vzz_1e21_V_per_m2": -6.13, "asymmetry": 0.98, "isotope": "177Hf", "quadrupole_coupling_size_MHz": 499, "highest_NQR_line_MHz": 96.0}, "Hf2": {"Vzz_1e21_V_per_m2": 6.69, "asymmetry": 0.8, "isotope": "177Hf", "quadrupole_coupling_size_MHz": 545, "highest_NQR_line_MHz": 109}, "B": {"Vzz_1e21_V_per_m2": 0.11, "asymmetry": 0.23, "Vzz_axis": "at 63° to its shortest bond (to Hf)", "isotope": "11B", "quadrupole_coupling_size_MHz": 0.107, "highest_NQR_line_MHz": 0.054}, "C": {"Vzz_1e21_V_per_m2": 0.34, "asymmetry": 0.58}, "S1": {"Vzz_1e21_V_per_m2": 2.19, "asymmetry": 0.09, "isotope": "33S", "quadrupole_coupling_size_MHz": 3.67, "highest_NQR_line_MHz": 1.84}, "S2": {"Vzz_1e21_V_per_m2": 2.33, "asymmetry": 0.19, "isotope": "33S", "quadrupole_coupling_size_MHz": 3.91, "highest_NQR_line_MHz": 1.97}}}, "structure": {"cell": {"a": 5.959, "b": 3.442, "c": 6.345, "beta": 108.3}, "sites": [["Hf", "2m", 0.2689, 0, 0.8013], ["Hf", "2n", 0.2365, 0.5, 0.2025], ["B", "1a", 0, 0, 0], ["C", "1e", 0.5, 0.5, 0], ["S", "1f", 0, 0.5, 0.5], ["S", "1g", 0.5, 0, 0.5]], "relaxed_in": "r²SCAN", "starting_structure": "a calculated one from the Alexandria database"}, "ground_state": {"method": "r²SCAN", "program": "dft", "energy_above_hull_meV_per_atom": 58, "magnetic_order": "none"}, "notes_on_the_results": {"notes": ["By Löwdin's projections, B's p orbital along the axis of Vzz holds 0.98 electrons, and the two across it 0.96 each on average. These counts move charge from anions to cations, so they compare only between sites with like neighbours, and to about 0.03 electron. In our tests an imbalance of under 0.2 electron followed the gradient poorly.", "At Hf1, Hf2, C, S1 and S2, a coarser mesh of k-points may change the gradient by up to a quarter, or by 0.04 × 10²¹ V/m² where it is small.", "Where the asymmetry is near 1, Vzz's sign and axis say little."]}, "run_times": {"this_property": ["r²SCAN single point with electric field gradients, 2 runs (8 atoms): 24 s (3,168 k-points) and 27 s (1,540 k-points) on 16 vCPUs (AMD EPYC).", "r²SCAN single point (8 atoms, 686 k-points): 12 s on 16 vCPUs (AMD EPYC).", "Together these used 17 vCPU-minutes."]}}